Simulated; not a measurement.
{"formula": "Ni3Ga", "space_group": "P6_3/mmc", "property": "orbital make-up of the electronic states", "method": {"name": "r²SCAN, with Löwdin's projections of the states", "program": "our DFT code", "known_error": "In our tests on 61 crystals, our DFT code and VASP agreed within 0.05 eV on a centre and 1 point on a share nine times in ten, but another choice of orbitals often changes a share by 10 to 60% of itself, and typically moves a centre by 0.1 eV, or by 0.3 for an early metal's d and 0.7 for a metal's p."}, "notes": ["Our DFT code projects the states on free atoms' orbitals, made orthogonal by Löwdin's method, and our own script averages over energy, so counts and shares are approximate.", "A shell's centre is the mean energy of the middle 80% of its filled states, over all its element's atoms, and its marks are the means around their 10% and 90% points. Its count includes its share of the bonds, so a formally empty shell has one too.", "Energies are from the Fermi level, and states are counted down to −12 eV, or −17 for Ga 4s and Ga 4p. A shell may have gaps between its marks, so its centre is a mean and needn't be a level. Weight in a distant band can pull a mark far out, and the centre too.", "Densities of states are of both spins, and are converged to about 5%, except beside narrow peaks and in dips. Those at the Fermi level are averaged over about 0.1 eV, so beside a steep edge they take in its tail.", "The rest of the states lies in shells that aren't named, such as most elements' outer s, or in no orbital, as between the atoms. Most metals' empty p shells aren't projected on, so their neighbours' counts and shares take in part of that weight."], "caution": "The crystal's structure or ground state is in some doubt; see the notes after the results.", "values": {"filled_shells": {"Ni 3d": {"electrons_per_atom": 8.8, "centre_eV": -1.93, "lower_mark_eV": -3.8, "upper_mark_eV": -0.6}, "Ga 4s": {"electrons_per_atom": 1.3, "centre_eV": -7.52, "lower_mark_eV": -9.9, "upper_mark_eV": -3.0}, "Ga 4p": {"electrons_per_atom": 2.6, "centre_eV": -4.16, "lower_mark_eV": -7.5, "upper_mark_eV": -1.5}}, "states_at_the_fermi_level_per_eV_per_atom": 0.69, "mean_states_per_eV_per_atom_in_ranges_from_the_fermi_level": {"−1.5 to 0 eV": 1.96, "−0.3 to 0 eV": 0.93, "0 to 0.3 eV": 0.53, "0 to 1.5 eV": 0.44}, "shares_at_the_fermi_level_percent": {"Ni 3d": 87, "Ga 4p": 6, "Ga 4s": 1, "the rest": 6}, "states_at_the_fermi_level_per_eV_per_atom_of_its_element": {"Ni 3d": 0.8, "Ga 4s": 0.035, "Ga 4p": 0.16}}, "structure": {"cell": {"a": 5.038, "c": 4.038}, "sites": [["Ni", "6h", 0.8358, 0.6716, 0.25], ["Ga", "2c", "1/3", "2/3", 0.25]], "relaxed_in": "r²SCAN", "starting_structure": "a calculated one from the Open Quantum Materials Database"}, "ground_state": {"method": "r²SCAN", "program": "our DFT code", "energy_above_hull_meV_per_atom": 14, "magnetic_order": "antiferromagnetic", "kind_of_order_is_decided_in_this_method": false}, "notes_on_the_results": {"notes": ["Within 1.5 eV of the Fermi level the density of states, per eV and atom and averaged over about 0.1 eV, is highest (2.83) at −0.95 eV. It stays above half of that from −2.33 to −0.43 eV, which reaches beyond those 1.5 eV. Within 1.5 eV of the Fermi level it is lowest (0.32) at the upper end of that range.", "The remaining notes are on the crystal's structure and ground state.", "The crystal lies 14 meV per atom above another structure of this formula, one from the Materials Project in space group Pm-3m.", "The magnetic order is undecided, since the lowest states are too close to rank with confidence. DFT often gives a metal weak moments that the real one lacks, so this one's may not be real.", "In its magnetic order, a distortion strains the crystal by up to 0.3%, which is averaged out in the structure that is given."]}, "run_times": {"this_property": ["Our DFT code, r²SCAN single point with density of states (16 atoms, 252 k-points, 1,664-point k-mesh for the density of states, spin-polarised): 81 s on 16 vCPUs (Intel Xeon)."]}}